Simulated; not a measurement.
{"formula": "SiC", "crystal": "4H-SiC", "space_group": "P6_3mc", "property": "how much a point defect lowers the lattice thermal conductivity", "of": {"defect": "Ru on Si's site", "site": "2b (0.3333, 0.6667, 0.25)", "charge": 0, "unpaired_electrons": 0, "guest's_distance_from_that_site_in_r²SCAN_Å": 0.0, "masses_amu": {"Ru": 101.1, "Si": 28.1}, "1e20_per_cm3_as_percent_of_the_atoms": 0.1}, "series": ["Defects on Si's site in 4H-SiC, at a charge of 0, as scatterers of heat", "Ru on Si's site in 4H-SiC, at each charge, as a scatterer of heat", "Ru on Si's site in different crystals, at a charge of 0, as a scatterer of heat"], "method": {"programs": "VASP 6.6.1 for the forces, phono3py 4.13 for three-phonon scattering and the Boltzmann equation, FourPhonon 1.3 for four-phonon scattering, and our own scripts for the sum over the three lowest branches, isotope scattering (by Tamura's formula), relaxations, force constants and T-matrix", "steps": ["The defect's spin and starting structure were taken from a separate search of ours in VASP, among several structures. By that search's energies in r²SCAN, set against HSE06's band edges, this is its stable charge for Fermi levels from 0.92 to 2.82 eV above the valence-band top, in a gap of 3.14 eV.", "It was relaxed in r²SCAN in supercells of 72 and 256 sites, and from r²SCAN's structure in HSE06 and in PBEsol in 72, each at that method's own lattice constants. Since one k-point can distort a defect in the small supercell, r²SCAN relaxed it there with 3 symmetric ones, and the force that one alone then leaves was taken out of the other two methods' relaxations. Its distances and stretching constants are given for the large supercell in r²SCAN, and for the small one in the other two.", "In each of those, force constants were calculated for the guest and its first neighbours, and for any far-moved or spin-bearing atoms and their neighbours, by moves of ±0.02 Å, with symmetry used for equivalent atoms. In r²SCAN's small supercell that was done for the nearest 17 atoms, out to about the second neighbours, and every method takes the outer ones' part from there. HSE06 and PBEsol take the change from the small supercell to the large one from r²SCAN. Further out, to about 8 Å, the change in the force constants comes from the defect's strain and the pure crystal's third-order constants.", "Each phonon's rate of scattering is the T-matrix's, which holds to all orders for one defect in an endless crystal (after Mingo and others, 2010). It's averaged over the defect's orientations, multiplied by the concentration, and added to the phonon's other rates. A rate that is given for a frequency is a weighted mean over the phonons within about 12% of it, each scaled to it as the fourth power (or within about 20% and as the square, for the pure crystal's). So near a sharp resonance it can be far from the rate at that very frequency. Mass and bonds interfere, so their separate parts don't add up to the whole. A resonance here is a frequency at which one scattering channel's phase shift rises through an odd multiple of π/2, where that channel scatters as strongly as it can. It may be sharp or very broad, and is counted only if the shift goes on by at least 0.1π before it falls back. The shifts are found with the crystal's spectrum smoothed over about 0.2% of its highest frequency, so a resonance that needs a sharper feature of that spectrum, such as a flat band's edge, isn't counted. In 200 tests on coarser grids of frequencies and wavevectors, 96% gave the same result within 3%. In the others the lowest resonance moved by up to 60%, or was found on only one grid.", "The pure crystal was relaxed in each method, at 0 K and with no thermal expansion. HSE06's was relaxed in r²SCAN with the hybrid's change in the forces and stress added, as found in a supercell of 72 atoms.", "Its harmonic force constants come from moving each atom by ±0.02 Å, in r²SCAN in a supercell of 256 atoms. HSE06's and PBEsol's are those, plus the method's own difference from r²SCAN in 72 atoms. Each supercell has one k-point, away from Γ, and a cutoff of 420 eV. The dipoles' long-range part has VASP's Born charges in PBEsol, and the electronic permittivity in r²SCAN from our DFT code. It's multiplied by 1.02 in HSE06 and 0.92 in PBEsol, as fitted to their distant force constants.", "Its third- and fourth-order constants were fitted to the forces in small, randomly shaken supercells, in r²SCAN and in PBEsol. HSE06 has no fit of its own. It takes r²SCAN's, with the third order multiplied by 1.03, the ratio of the two methods' cubic forces in one shaken supercell.", "The conductivity is the lattice's alone, with three-phonon, four-phonon and natural isotope scattering, and is a mean over directions unless one is named. Relaxation times were summed over a mesh of 3,703 wavevectors, except in the three lowest branches, which our own script summed over 6,000 distinct ones that crowd towards Γ. There the three- and four-phonon rates are interpolated, with the three-phonon ones near Γ calculated on meshes two and four times as fine. For longer waves than were calculated, both are taken to fall as the square of the frequency. What the full solution of the Boltzmann equation adds to the relaxation times' result was taken from a mesh of 1,125 wavevectors, and the tunnelling between branches was added."], "known_error": "This method missed our pass mark against measurements at 300 K. For 11 impurities that give few free carriers, r²SCAN's added thermal resistivity is typically off by a factor of 1.6, either way, where the mark was 1.5. The worst three are off by 2.5 to 3, and the conductivity itself typically by 22%. Of 21 pairs of their samples that differ clearly, 15 are in the right order. A twelfth impurity gave no result. The change in the force constants is cut off beyond the nearest atoms, in every method alike. Against r²SCAN's own forces for a frozen sound wave, on ten dopants, that put the bonds' part of the scattering off by about 10% in the middle of the acoustic band, and by a typical factor of 1.5 (2.7 at worst) at the lowest frequencies tested, either way. Against published calculations of 12 defects, r²SCAN's added resistivity is within 40% for nine. For three shallow dopants it's about two to four times smaller than theirs, which we haven't explained."}, "results": {"r²SCAN": {"mean_conductivity_at_300_K_W_per_m_K": {"pure": 412, "1e17 per cm³": 408, "1e18 per cm³": 382, "1e19 per cm³": 303, "1e20 per cm³": 164, "1e21 per cm³": 54.5}, "defects_per_cm3_that_lower_it_by": {"a tenth": 1.6e+18, "half": 5.2e+19}, "with_1e20_defects_per_cm3": {"fall_at_300_K_percent": 60, "added_thermal_resistivity_at_300_K_m_K_per_kW": 3.7, "conductivity_at_300_K_with_part_of_the_scattering_W_per_m_K": {"the change of mass alone": 173, "the change of the bonds alone": 282}, "other_conductivities_W_per_m_K": {"across c, at 300 K": {"pure": 438, "with_defects": 169}, "along c, at 300 K": {"pure": 360, "with_defects": 154}, "at 200 K": {"pure": 898, "with_defects": 252}, "at 400 K": {"pure": 260, "with_defects": 125}, "at 600 K": {"pure": 150, "with_defects": 86.9}, "with boundaries that limit free paths to 20 nm, at 300 K": {"pure": 32.1, "with_defects": 25.8}, "with boundaries that limit free paths to 100 nm, at 300 K": {"pure": 93.8, "with_defects": 55.2}, "with boundaries that limit free paths to 1000 nm, at 300 K": {"pure": 233, "with_defects": 90.5}}, "below_which_half_of_the_heat_is_carried_by_relaxation_times_at_300_K": {"frequency_THz": {"pure": 5.1}, "free_path_nm": {"pure": 700}}, "mean_scattering_rates_of_phonons_at_300_K_per_ns": {"2 THz": {"by_the_defects": 0.85, "by_their_mass_alone": 0.59, "by_their_bonds_alone": 0.062, "in_the_pure_crystal": 1.9}, "3 THz": {"by_the_defects": 9.6, "by_their_mass_alone": 4.2, "by_their_bonds_alone": 0.34, "in_the_pure_crystal": 6.6}, "4 THz": {"by_the_defects": 230, "by_their_mass_alone": 24, "by_their_bonds_alone": 1.3, "in_the_pure_crystal": 6.6}, "6 THz": {"by_the_defects": 100, "by_their_mass_alone": 360, "by_their_bonds_alone": 18, "in_the_pure_crystal": 22}, "8 THz": {"by_the_defects": 65, "by_their_mass_alone": 90, "by_their_bonds_alone": 130, "in_the_pure_crystal": 30}, "12 THz": {"by_the_defects": 77, "by_their_mass_alone": 63, "by_their_bonds_alone": 56, "in_the_pure_crystal": 100}}}, "lowest_resonance": {"frequency_THz": 4.5}, "the_guest's_neighbours": [{"to": "3 C", "distance_Å": 1.99, "stretching_constant_eV_per_Å2": 10.9}, {"to": "1 C", "distance_Å": 2.01, "stretching_constant_eV_per_Å2": 11.4}], "Si's_neighbours_in_the_pure_crystal": [{"to": "4 C", "distance_Å": 1.89, "stretching_constant_eV_per_Å2": 10.0}], "principal_stiffnesses_against_moving_that_atom_alone_eV_per_Å2": {"Ru": [20.6, 20.6, 21.2], "Si in the pure crystal": [25.7, 26.5, 26.5]}}, "HSE06": {"mean_conductivity_at_300_K_W_per_m_K": {"pure": 454, "1e17 per cm³": 448, "1e18 per cm³": 416, "1e19 per cm³": 325, "1e20 per cm³": 173, "1e21 per cm³": 57.0}, "defects_per_cm3_that_lower_it_by": {"a tenth": 1.3e+18, "half": 4.6e+19}, "with_1e20_defects_per_cm3": {"fall_at_300_K_percent": 62, "added_thermal_resistivity_at_300_K_m_K_per_kW": 3.6, "conductivity_at_300_K_with_part_of_the_scattering_W_per_m_K": {"the change of mass alone": 182, "the change of the bonds alone": 311}, "other_conductivities_W_per_m_K": {"across c, at 300 K": {"pure": 482, "with_defects": 178}, "along c, at 300 K": {"pure": 396, "with_defects": 163}, "at 200 K": {"pure": 973, "with_defects": 261}, "at 400 K": {"pure": 287, "with_defects": 132}, "at 600 K": {"pure": 165, "with_defects": 92.5}, "with boundaries that limit free paths to 20 nm, at 300 K": {"pure": 33.0, "with_defects": 26.5}, "with boundaries that limit free paths to 100 nm, at 300 K": {"pure": 98.2, "with_defects": 57.3}, "with boundaries that limit free paths to 1000 nm, at 300 K": {"pure": 251, "with_defects": 94.3}}, "below_which_half_of_the_heat_is_carried_by_relaxation_times_at_300_K": {"frequency_THz": {"pure": 5.1}, "free_path_nm": {"pure": 820}}, "mean_scattering_rates_of_phonons_at_300_K_per_ns": {"2 THz": {"by_the_defects": 0.83, "by_their_mass_alone": 0.59, "by_their_bonds_alone": 0.057, "in_the_pure_crystal": 1.8}, "3 THz": {"by_the_defects": 9.2, "by_their_mass_alone": 4.2, "by_their_bonds_alone": 0.31, "in_the_pure_crystal": 6.0}, "4 THz": {"by_the_defects": 200, "by_their_mass_alone": 24, "by_their_bonds_alone": 1.2, "in_the_pure_crystal": 5.9}, "6 THz": {"by_the_defects": 110, "by_their_mass_alone": 350, "by_their_bonds_alone": 16, "in_the_pure_crystal": 20}, "8 THz": {"by_the_defects": 65, "by_their_mass_alone": 89, "by_their_bonds_alone": 120, "in_the_pure_crystal": 30}, "12 THz": {"by_the_defects": 76, "by_their_mass_alone": 63, "by_their_bonds_alone": 53, "in_the_pure_crystal": 91}}}, "lowest_resonance": {"frequency_THz": 4.5}, "the_guest's_neighbours": [{"to": "3 C", "distance_Å": 1.97, "stretching_constant_eV_per_Å2": 11.8}, {"to": "1 C", "distance_Å": 2.0, "stretching_constant_eV_per_Å2": 12.1}], "Si's_neighbours_in_the_pure_crystal": [{"to": "4 C", "distance_Å": 1.88, "stretching_constant_eV_per_Å2": 10.5}], "principal_stiffnesses_against_moving_that_atom_alone_eV_per_Å2": {"Ru": [21.7, 21.7, 22.4], "Si in the pure crystal": [26.4, 27.1, 27.1]}}, "PBEsol": {"mean_conductivity_at_300_K_W_per_m_K": {"pure": 415, "1e17 per cm³": 409, "1e18 per cm³": 378, "1e19 per cm³": 293, "1e20 per cm³": 156, "1e21 per cm³": 52.1}, "defects_per_cm3_that_lower_it_by": {"a tenth": 1.2e+18, "half": 4.4e+19}, "with_1e20_defects_per_cm3": {"fall_at_300_K_percent": 62, "added_thermal_resistivity_at_300_K_m_K_per_kW": 4.0, "conductivity_at_300_K_with_part_of_the_scattering_W_per_m_K": {"the change of mass alone": 167, "the change of the bonds alone": 276}, "other_conductivities_W_per_m_K": {"across c, at 300 K": {"pure": 440, "with_defects": 160}, "along c, at 300 K": {"pure": 363, "with_defects": 147}, "at 200 K": {"pure": 888, "with_defects": 236}, "at 400 K": {"pure": 262, "with_defects": 119}, "at 600 K": {"pure": 151, "with_defects": 83.2}, "with boundaries that limit free paths to 20 nm, at 300 K": {"pure": 31.6, "with_defects": 25.2}, "with boundaries that limit free paths to 100 nm, at 300 K": {"pure": 92.0, "with_defects": 53.4}, "with boundaries that limit free paths to 1000 nm, at 300 K": {"pure": 230, "with_defects": 86.8}}, "below_which_half_of_the_heat_is_carried_by_relaxation_times_at_300_K": {"frequency_THz": {"pure": 4.9}, "free_path_nm": {"pure": 850}}, "mean_scattering_rates_of_phonons_at_300_K_per_ns": {"2 THz": {"by_the_defects": 1.1, "by_their_mass_alone": 0.7, "by_their_bonds_alone": 0.078, "in_the_pure_crystal": 2.2}, "3 THz": {"by_the_defects": 14, "by_their_mass_alone": 5.2, "by_their_bonds_alone": 0.44, "in_the_pure_crystal": 6.0}, "4 THz": {"by_the_defects": 460, "by_their_mass_alone": 33, "by_their_bonds_alone": 1.7, "in_the_pure_crystal": 5.8}, "6 THz": {"by_the_defects": 76, "by_their_mass_alone": 300, "by_their_bonds_alone": 37, "in_the_pure_crystal": 23}, "8 THz": {"by_the_defects": 72, "by_their_mass_alone": 76, "by_their_bonds_alone": 110, "in_the_pure_crystal": 35}, "12 THz": {"by_the_defects": 81, "by_their_mass_alone": 60, "by_their_bonds_alone": 60, "in_the_pure_crystal": 100}}}, "lowest_resonance": {"frequency_THz": 4.1}, "the_guest's_neighbours": [{"to": "3 C", "distance_Å": 1.97, "stretching_constant_eV_per_Å2": 11.2}, {"to": "1 C", "distance_Å": 2.0, "stretching_constant_eV_per_Å2": 11.7}], "Si's_neighbours_in_the_pure_crystal": [{"to": "4 C", "distance_Å": 1.89, "stretching_constant_eV_per_Å2": 10.1}], "principal_stiffnesses_against_moving_that_atom_alone_eV_per_Å2": {"Ru": [19.8, 19.8, 20.6], "Si in the pure crystal": [24.6, 25.3, 25.3]}}}, "agreement": "At 300 K, 1e20 of these defects per cm³ lower the mean conductivity by 60% in r²SCAN, 62% in HSE06 and 62% in PBEsol. So the methods agree closely on the added resistivity, whose largest value is 1.11 times the smallest. Beside that of the Si that it replaces, the guest's mean stiffness is 21% lower in r²SCAN, 18% lower in HSE06 and 20% lower in PBEsol. In every method the change of mass alone scatters more than that of the bonds. The lowest resonance is at 4.5 THz in r²SCAN, 4.5 THz in HSE06 and 4.1 THz in PBEsol.", "structure": {"host": {"cell_in_Å": {"r²SCAN": {"a": 3.076, "c": 10.071}, "HSE06": {"a": 3.069, "c": 10.048}, "PBEsol": {"a": 3.079, "c": 10.08}}, "sites_in_r²SCAN": [["Si", "2a", 0.0, 0.0, 0.0], ["Si", "2b", 0.3333, 0.6667, 0.25], ["C", "2a", 0.0, 0.0, 0.1874], ["C", "2b", 0.3333, 0.6667, 0.4381]], "starting_structure": "a calculated one from the Alexandria database"}, "the_guest's_place_in_r²SCAN_as_fractions_of_the_cell": [0.335, 0.667, 0.25], "nearby_atoms_in_r²SCAN_in_Å_from_the_guest_with_x_along_a_and_y_in_the_plane_of_a_and_b": [["Ru", 0.0, 0.0, 0.0], ["C", 0.0, -1.87, -0.67], ["C", -1.62, 0.93, -0.67], ["C", 1.62, 0.93, -0.67], ["C", 0.0, 0.0, 2.01], ["Si", 0.0, -1.79, 2.54], ["Si", -1.55, 0.89, 2.54], ["Si", -1.55, 2.68, 0.0], ["Si", 1.55, -2.69, 0.0], ["Si", 3.1, -0.01, 0.01], ["Si", 1.55, 0.89, 2.54], ["Si", 1.55, 2.68, 0.01], ["Si", -3.1, -0.01, 0.01], ["Si", -1.55, -2.68, 0.01], ["Si", 0.0, -1.79, -2.54], ["Si", -1.55, 0.89, -2.54], ["Si", 1.54, 0.89, -2.55]]}, "notes": {"on all the methods": ["These values are for this defect alone, spread at random, with no clusters or precipitates. The higher concentrations may be far more than the crystal can dissolve.", "Spin–orbit coupling is left out.", "In r²SCAN, the added resistivity at 1e20 per cm³ changes by 3.5% without the finest mesh of wavevectors, by relaxation times, and by 0.38% if the second neighbours' own force constants come from the strain alone.", "In the small supercell, one k-point leaves a force of up to 0.17 eV/Å in r²SCAN on the structure that was relaxed with several. So the defect feels its periodic images strongly there, and the other methods' differences from r²SCAN are less sure.", "The pure crystal's own force constants and scattering rates were calculated once beforehand, in 392 core-hours, which the runs below leave out."]}, "run_times": ["r²SCAN relaxation in VASP, 2 runs (72 to 256 atoms): 423 to 1,017 s each on 32 vCPUs (AMD EPYC).", "r²SCAN relaxation in VASP (72 atoms): 59 s on 16 vCPUs (AMD EPYC).", "r²SCAN force constants in VASP (72 atoms): 1,219 s on 16 vCPUs (AMD EPYC).", "the change in the force constants, and the supercell's stability, 4 runs: 2 s each on 4 vCPUs (AMD EPYC, Intel Xeon).", "r²SCAN force constants in VASP, 3 runs (256 atoms): 1,297 to 3,495 s each on 32 vCPUs (AMD EPYC, Intel Xeon).", "the T-matrix, and the Boltzmann equation in phono3py, 3 runs: 299 to 315 s each on 16 vCPUs (AMD EPYC).", "the scattering's phase shifts, for any resonances, 3 runs: 56 to 76 s each on 16 vCPUs (AMD EPYC, Intel Xeon).", "HSE06 relaxation in VASP (72 atoms): 211 s on 16 vCPUs (Intel Xeon).", "HSE06 force constants in VASP (72 atoms): 1,540 s on 16 vCPUs (AMD EPYC).", "PBEsol relaxation in VASP (72 atoms): 91 s on 16 vCPUs (AMD EPYC).", "PBEsol force constants in VASP (72 atoms): 389 s on 16 vCPUs (AMD EPYC)."]}